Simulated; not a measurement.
{"formula": "Zn3WN4", "space_group": "Pmn2_1", "property": "band gap", "method": {"name": "HSE06, without phonons or spin–orbit coupling, but for the values that name the coupling", "program": "dft", "known_error": "In our tests on 150 semiconductors to which it gave 1 to 4 eV, HSE06 missed the measured gap by 0.3 eV on average, and was up to about 1 eV too narrow in ionic ones."}, "notes": ["The change that spin–orbit coupling makes to the gap is from HSE06 made self-consistent with it.", "Coordinates of k are in the reciprocal axes of the conventional cell."], "values": {"band_gap_eV": 3.85, "gap_type": "indirect", "valence_top_at": "zone-boundary point k = (0, 0.5, 0)", "conduction_bottom_at": "Γ", "least_direct_gap_eV": 4.07, "least_direct_gap_at": "Γ", "band_gap_with_spin_orbit_eV": 3.85, "least_direct_gap_with_spin_orbit_eV": 4.05}, "measured": ["Measured: band gap 4.0 eV (powder, diffuse reflectance)."], "structure": {"cell": {"a": 6.514, "b": 5.635, "c": 5.308}, "sites": [["Zn", "2a", 0, 0.1676, 0], ["Zn", "4b", 0.2486, 0.3324, 0.4992], ["W", "2a", 0, 0.83, 0.4999], ["N", "2a", 0, 0.1433, 0.6162], ["N", "2a", 0, 0.8292, 0.1496], ["N", "4b", 0.2366, 0.6735, 0.6158]], "relaxed_in": "r²SCAN", "starting_structure": "a calculated one from the Materials Project"}, "ground_state": {"method": "r²SCAN", "program": "dft", "energy_above_hull_meV_per_atom": 0, "band_gap_eV": 2.99, "band_gap_with_spin_orbit_eV": 2.99, "magnetic_order": "none"}, "run_times": {"this_property": ["HSE06 single point with band energies, 2 runs (16 atoms): 36 s (24 k-points, bands at 1 k-point) and 94 s (54 k-points, bands at 6 k-points) on 16 vCPUs (AMD EPYC).", "HSE06+SOC single point with band energies (16 atoms, 24 k-points, bands at 1 k-point): 3.7 min on 16 vCPUs (AMD EPYC).", "Together these used 93 vCPU-minutes."]}}